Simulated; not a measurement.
{"formula": "LaRh3Si2", "space_group": "Imma", "property": "surface energy and work function", "of": {"face": "(1 0 1)", "termination": "half a plane of Rh, with 2 Si at 0.87 Å beneath it as cut"}, "method": {"name": "r²SCAN on a slab", "program": "our DFT code", "known_error": "In our r²SCAN tests, work functions were 0.2 eV too low on average and up to 0.7 (37 faces of 16 crystals), and five elements' mean surface energies within 21% of measurement; compounds' are untested."}, "notes": ["The surface stress is rough: in our test on one face of a metal, it went from 0.8 to 1.9 N/m with the mesh and the thickness.", "The cut leaves half of one plane on each side, and a face that ends in a whole plane can have very different values.", "The cut breaks 17.9 La–Rh (3.14 to 3.58 Å), 13.5 Rh–Si (2.43 to 2.48 Å), 9.0 La–Si (3.22 Å), 9.0 Rh–Rh (2.84 to 2.85 Å) and 2.2 La–La (3.60 Å) bonds per nm², for the two new faces together.", "The slab is bare and stoichiometric. A learned potential (PET-OMat) chose its cut and starting positions, from which r²SCAN relaxed it. A reconstruction may have been missed, and no other thickness was tried."], "values": {"surface_energy_J_per_m2": 1.68, "work_function_eV": 4.17, "tensile_surface_stress_averaged_over_directions_N_per_m": 2.0, "outer_atoms_move_out_from_slab_middle_A": {"Rh": -0.31}}, "structure": {"cell": {"a": 7.143, "b": 9.804, "c": 5.628}, "sites": [["La", "4e", 0, 0.25, 0.7096], ["Rh", "4c", 0.25, 0.25, 0.25], ["Rh", "8f", 0.2837, 0, 0], ["Si", "8h", 0, 0.0776, 0.1975]], "relaxed_in": "r²SCAN", "starting_structure": "a calculated one from the Materials Project", "slab": {"atoms": 72, "thickness_A": 13.3, "surface_cell": {"a": 9.09, "b": 9.8, "gamma": 90.0}}}, "ground_state": {"method": "r²SCAN", "program": "our DFT code", "energy_above_hull_meV_per_atom": 0, "magnetic_order": "none"}, "notes_on_the_results": {"notes": ["Another cut of this face gives 1.68 J/m², as the mean of its two sides.", "The remaining notes are on the crystal's structure and ground state.", "An estimate puts this formula's other structure higher. It rests on a stored DFT result in ABINIT's r²SCAN, shifted by a fit to the scale of our DFT code's r²SCAN. Only the shift depends on a structure that a learned potential relaxed."]}, "run_times": {"this_property": ["The learned potential PET-OMat, first guess at the structure, which DFT may not use (12 atoms): 7 s on 4 vCPUs (Intel Xeon).", "The learned potential PET-OMat, screening and relaxations of candidate slabs, 3 runs (at most 112 atoms): from 46 s (1 face) to 3.4 min (12 faces) on 16 vCPUs, summing to 5.1 min.", "Our DFT code, r²SCAN relaxation in a fixed cell, 6 runs (cell with vacuum): from 55 s (36 atoms, 42 k-points, 6 steps) to 2.5 min (72 atoms, 16 k-points, 6 steps) on 16 vCPUs (AMD EPYC), summing to 8.3 min.", "Our DFT code, r²SCAN single point, 11 runs: from 24 s (12 atoms, 1,215 k-points) to 1.9 min (72 atoms, 36 k-points, cell with vacuum) on 16 vCPUs (AMD EPYC), summing to 12 min.", "Together these used 6.8 vCPU-hours.", "These runs were for 6 cuts of its faces together."]}}